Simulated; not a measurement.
{"formula": "WCrMn", "space_group": "Imma", "property": "orbital make-up of the electronic states", "method": {"name": "r²SCAN, with Löwdin's projections of the states", "program": "our DFT code", "known_error": "In our tests on 61 crystals, our DFT code and VASP agreed within 0.05 eV on a centre and 1 point on a share nine times in ten, but another choice of orbitals often changes a share by 10 to 60% of itself, and typically moves a centre by 0.1 eV, or by 0.3 for an early metal's d and 0.7 for a metal's p."}, "notes": ["Our DFT code projects the states on free atoms' orbitals, made orthogonal by Löwdin's method, and our own script averages over energy, so counts and shares are approximate.", "A shell's centre is the mean energy of the middle 80% of its filled states, over all its element's atoms, and its marks are the means around their 10% and 90% points. Its count includes its share of the bonds, so a formally empty shell has one too.", "Energies are from the Fermi level, and states are counted down to −12 eV, or −17 for W 5d and Cr 3d. A shell may have gaps between its marks, so its centre is a mean and needn't be a level. Weight in a distant band can pull a mark far out, and the centre too.", "Densities of states are of both spins, and are converged to about 5%, except beside narrow peaks and in dips. Those at the Fermi level are averaged over about 0.1 eV, so beside a steep edge they take in its tail.", "The rest of the states lies in shells that aren't named, such as most elements' outer s, or in no orbital, as between the atoms. Most metals' empty p shells aren't projected on, so their neighbours' counts and shares take in part of that weight.", "These states are calculated without spin–orbit coupling, which would split W 5d.", "The remaining notes are on the crystal's structure and ground state.", "r²SCAN puts the magnetic metals Cr, Fe and Co too low in energy beside many of their compounds, so one that has been made can seem unstable, most of all where that element is among its competing phases.", "A non-collinear magnetic order, of which none was calculated, may be lower.", "r²SCAN can give a metal moments that are too large, or that the real one lacks, and can choose the wrong order."], "caution": "The crystal's structure or ground state is in some doubt; see the notes after the results.", "structure": {"cell": {"a": 4.706, "b": 4.866, "c": 6.743}, "sites": [["W", "4e", 0, 0.25, 0.6252], ["Cr", "4c", 0.25, 0.25, 0.25], ["Mn", "4a", 0, 0, 0]], "relaxed_in": "r²SCAN", "starting_structure": "a calculated one from the Alexandria database"}, "values": {"filled_shells": {"W 5d": {"electrons_per_atom": 5.0, "centre_eV": -2.75, "lower_mark_eV": -4.9, "upper_mark_eV": -0.6}, "Cr 3d": {"electrons_per_atom": 5.2, "centre_eV": -2.38, "lower_mark_eV": -4.6, "upper_mark_eV": -0.5}, "Mn 3d": {"electrons_per_atom": 5.8, "centre_eV": -2.53, "lower_mark_eV": -4.5, "upper_mark_eV": -0.7}}, "states_at_the_fermi_level_per_eV_per_atom": 0.98, "mean_states_per_eV_per_atom_in_ranges_from_the_fermi_level": {"−1.5 to 0 eV": 0.85, "−0.3 to 0 eV": 1.09, "0 to 0.3 eV": 1.01, "0 to 1.5 eV": 1.08}, "shares_at_the_fermi_level_percent": {"Cr 3d": 36, "Mn 3d": 31, "W 5d": 26, "the rest": 7}, "states_at_the_fermi_level_per_eV_per_atom_of_its_element": {"W 5d": 0.77, "Cr 3d": 1.07, "Mn 3d": 0.9}}, "ground_state": {"method": "r²SCAN", "program": "our DFT code", "energy_above_hull_meV_per_atom": 201, "magnetic_order": "antiferromagnetic"}, "notes_on_the_results": {"notes": ["Within 1.5 eV of the Fermi level the density of states, per eV and atom and averaged over about 0.1 eV, is highest (1.32) at the upper end of that range. Within 1.5 eV of the Fermi level it is lowest (0.66) at −1.30 eV.", "The remaining notes are on the crystal's structure and ground state.", "In its magnetic order, a distortion strains the crystal by up to 0.8%, which is averaged out in the structure that is given."]}, "run_times": {"this_property": ["Our DFT code, r²SCAN single point with density of states (12 atoms, 9×9×9 k-mesh, 17×17×17 k-mesh for the density of states, spin-polarised): 3.0 min on 16 vCPUs (AMD EPYC)."]}}